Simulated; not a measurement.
{"formula": "ZnCr2O4", "space_group": "Fd-3m", "property": "relaxed structure and ground state", "method": {"name": "r²SCAN+rVV10", "program": "dft", "in_general": "The crystal is relaxed with density functional theory in a plane-wave PAW code, using r²SCAN+rVV10, with spin. That is r²SCAN, a meta-GGA functional, with the nonlocal rVV10 term for dispersion forces. DFT starts from a learned potential's guess (PET-MAD or PET-OMat) where that lies near the starting structure, and from the starting structure too where the guess goes far. A few collinear magnetic orders are tried wherever a moment survives, and the relaxation keeps the starting symmetry unless such an order lowers it. All this is at 0 K, for perfectly ordered crystals, without zero-point energy, spin–orbit coupling or a Hubbard U."}, "values": {"volume_Å3_per_atom": 10.19, "density_g_per_cm3": 5.43, "formation_energy_eV_per_atom": -2.322, "cohesive_energy_eV_per_atom": 5.26, "band_gap_eV": 2.63, "least_direct_gap_eV": 2.63, "magnetic_order": "antiferromagnetic", "net_spin_moment_μB_per_formula_unit": 0.0, "largest_atomic_spin_moment_μB": 2.39}, "structure": {"origin_choice": 2, "cell": {"a": 8.294}, "sites": [["Zn", "8a", 0.125, 0.125, 0.125], ["Cr", "16d", 0.5, 0.5, 0.5], ["O", "32e", 0.261, 0.261, 0.261]], "relaxed_in": "r²SCAN+rVV10", "starting_structure": "a measured one from the Crystallography Open Database", "before_relaxation": {"space_group": "Fd-3m", "origin_choice": 2, "cell": {"a": 8.329}, "sites": [["Zn", "8a", 0.125, 0.125, 0.125], ["Cr", "16d", 0.5, 0.5, 0.5], ["O", "32e", 0.2666, 0.2666, 0.2666]]}}, "measured": ["Measured at 298 K: a = 8.329 Å (Levy, American Mineralogist, 2005; COD 9003703). The relaxed volume is 1.3% smaller. In the measured cell, the relaxed fractional coordinates put every atom within 0.09 Å of its measured place."], "notes_on_the_results": {"notes": ["Relaxed ZnCr₂O₄: space group Fd-3m, 14 atoms in the primitive cell, 10.19 Å³ per atom, 5.43 g/cm³", "Neighbours: Zn has 4 O at 1.95 Å [ZnO₄ tetrahedron]. Cr has 6 O at 1.99 Å [CrO₆ octahedron, angles 85 to 95°]. O has 1 Zn at 1.95 Å and 3 Cr at 1.99 Å. The shortest Cr–Cr distance is 2.93 Å, Zn–Cr 3.44 Å and Zn–Zn 3.59 Å.", "Formation energy: −2.322 eV per atom, from hcp Zn (space group P6_3/mmc), antiferromagnetic bcc Cr (space group Im-3m) and O₂ molecules.", "Cohesive energy: 5.26 eV per atom, from free atoms. The elements' own are Zn 1.68, Cr 3.75, O 2.85.", "Magnetism: antiferromagnetic, with no net moment. Spins are opposed in 2/3 of the Cr–Cr pairs at 2.93 Å. The spins form (210) layers 0.9 Å apart, two up and two down. The moments within atomic spheres, whose radii are about 0.4 of each atom's shortest bond and so grow with it, are Cr ±2.39 μB.", "This is the lowest state found from six collinear starts. On the structure relaxed from parallel spins, rougher runs with fewer k-points give the states these energies in meV per Cr, by the share of Cr–Cr pairs that are opposed: this order (2/3 at 2.94 Å and 1/3 at 5.09 Å), −37; 2/3 at 2.94 Å and 2/3 at 5.09 Å, −34; half at 2.94 Å and half at 5.09 Å, −26; 1/3 at 2.94 Å and 2/3 at 5.09 Å, −19.2; parallel, 0. With each relaxed and with the full k-points, this state lies 41 meV per Cr below parallel spins. The list leaves out the state without moments, which lies at +2203.", "This order strains the crystal by up to 0.4% and shifts atoms by up to 0.01 Å, which is averaged out in the structure above.", "Band gap (r²SCAN+rVV10): 2.63 eV, direct. That is in the zone of the magnetic cell, which is twice as large as the crystal's primitive cell and folds its bands."]}, "run_times": {"this_calculation": ["r²SCAN+rVV10 single point, 8 runs: from 8 s (14 atoms, 4×4×4 k-mesh, spin-polarised, light settings) to 31 s (28 atoms, 32 k-points, spin-polarised, light settings) on 4 vCPUs (Intel Xeon), summing to 2.3 min.", "r²SCAN+rVV10 single point (28 atoms, 150 k-points, spin-polarised): 52 s on 16 vCPUs (Intel Xeon).", "r²SCAN+rVV10 relaxation (14 atoms, 4×4×4 k-mesh, spin-polarised, 5 steps): 35 s on 4 vCPUs (Intel Xeon).", "r²SCAN+rVV10 relaxation, 2 runs (28 atoms, 36 k-points, spin-polarised): 50 s (6 steps) and 66 s (5 steps) on 16 vCPUs (Intel Xeon).", "r²SCAN+rVV10 single point with band energies, 3 runs (28 atoms, 150 k-points, spin-polarised): from 31 s (bands at 19 k-points) to 2.8 min (bands at 65 k-points) on 16 vCPUs (Intel Xeon), summing to 4.9 min.", "Together these used 2.2 vCPU-hours."]}}